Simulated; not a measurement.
{"formula": "Ti5TaCo6", "space_group": "Immm", "property": "plasma frequency and Fermi velocity", "method": {"name": "r²SCAN", "program": "The DFT code and BoltzTraP2 26.3.1", "known_error": "In our tests on 28 metals, its plasma frequencies missed the measured ones by 13% in the median and were mostly too high, most of all in the magnets Fe and FeSn, at 1.7 and 2.6 times the measured."}, "notes": ["BoltzTraP2 interpolated the bands from 1455 irreducible k-points. The sums over the Fermi surface are at 300 K, without spin–orbit coupling. The plasma frequency is Drude's, unscreened. All electrons are taken to have one mean free path λ, which isn't calculated. Correlations that make electrons heavier are left out.", "These are the figures of the magnetic order that is given, and can change much with that order.", "The remaining notes are on the crystal's structure and ground state.", "r²SCAN puts the magnetic metals Cr, Fe and Co too low in energy beside many of their compounds, so one that has been made can seem unstable, most of all where that element is among its competing phases.", "r²SCAN can give a metal moments that are too large, or that the real one lacks, and can choose the wrong order."], "values": {"plasma_frequency_eV": 3.71, "rms_fermi_velocity_1e5_m_per_s": 3.37, "resistivity_times_mean_free_path_1e-16_ohm_m2": 13.2, "lowest_plasma_frequency_eV": 3.53, "highest_plasma_frequency_eV": 3.93, "resistivity_times_mean_free_path_along_best_axis_1e-16_ohm_m2": 12.0, "resistivity_times_mean_free_path_along_worst_axis_1e-16_ohm_m2": 14.3, "spin_polarisation_of_current_percent": 33}, "structure": {"cell": {"a": 4.244, "b": 6.01, "c": 12.728}, "sites": [["Ti", "2a", 0, 0, 0], ["Ti", "4i", 0, 0, 0.3326], ["Ti", "4j", 0.5, 0, 0.1671], ["Ta", "2d", 0.5, 0, 0.5], ["Co", "4h", 0, 0.2538, 0.5], ["Co", "8l", 0, 0.2483, 0.1674]], "relaxed_in": "r²SCAN", "starting_structure": "a guess, made by putting other elements into a known structure and scaling its cell"}, "ground_state": {"method": "r²SCAN", "program": "dft", "energy_above_hull_meV_per_atom": 9, "magnetic_order": "ferromagnetic"}, "notes_on_the_results": {"notes": ["The plasma frequency is 3.93 eV along b, 3.66 along c and 3.53 along a, with a root mean square of 3.71.", "The resistivity times λ is 12.0 × 10⁻¹⁶ Ω m² along b, 13.4 along c and 14.3 along a, with a harmonic mean of 13.2.", "The mean plasma frequency is 3.03 eV for the majority spin and 2.14 eV for the minority spin, which add in squares. In these sums the two spins have 0.53 and 0.10 states per eV and atom, with root-mean-square velocities of 2.99 and 4.99 × 10⁵ m/s. With one relaxation time, the current's spin polarisation is 33%, in favour of the majority spin."]}, "run_times": {"this_property": ["r²SCAN single point with band energies, 11 runs (12 atoms, 540 k-points, spin-polarised): from 21 s (bands at 364 k-points) to 92 s (bands at 320 k-points) on 16 vCPUs, summing to 9.2 min.", "BoltzTraP2, band interpolation and Boltzmann transport, 4 runs (12 atoms): from 7 s (16 bands, 93 irreducible k-points) to 17 s (17 bands, 1,455 irreducible k-points) on 4 vCPUs (Intel Xeon), summing to 40 s.", "Together these used 2.5 vCPU-hours."]}}